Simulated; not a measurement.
{"formula": "Sc2Pt3", "space_group": "Fdd2", "property": "Bader charges", "method": {"name": "r²SCAN, with Bader's analysis of the density", "program": "our DFT code", "known_error": "In our tests on over 100 crystals, our DFT code's and VASP's mean charges of an element differed by 0.01 e in the median, and by about 0.3 e at most, in perchlorates, where our DFT code's match a calculation with all the electrons."}, "notes": ["A Bader charge is not an oxidation state: in a salt it's usually smaller, and in an alloy it also counts how the atoms share the space.", "Our own script averages the atoms' charges, and gives any maximum of the density on a bond between two like atoms of a non-metal or metalloid to those atoms.", "Electrons between the atoms, as in an electride, count as an atom's unless the density has a maximum there.", "The values leave out spin–orbit coupling."], "structure": {"cell": {"a": 9.57, "b": 13.563, "c": 5.363}, "sites": [["Sc", "16b", 0.0569, 0.1968, 0], ["Pt", "8a", 0, 0, 0.0911], ["Pt", "16b", 0.0462, 0.1155, 0.5119]], "relaxed_in": "r²SCAN", "starting_structure": "a calculated one from the Alexandria database"}, "values": {"mean_charges_e": {"Sc": 1.68, "Pt": -1.12}, "mean_basin_volumes_Å3": {"Sc": 10.1, "Pt": 22.3}}, "ground_state": {"method": "r²SCAN", "program": "our DFT code", "energy_above_hull_meV_per_atom": 70, "magnetic_order": "none"}, "run_times": {"this_property": ["Our DFT code, r²SCAN single point with Bader charges (10 atoms, 600 k-points): 72 s on 4 vCPUs (Intel Xeon)."]}}